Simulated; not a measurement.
{"formula": "BaZnPb", "space_group": "P6_3/mmc", "property": "Seebeck coefficient against doping and temperature", "of": {"carriers": "electrons"}, "method": {"name": "Boltzmann equation at a constant relaxation time, on r²SCAN's bands with spin–orbit coupling", "program": "The DFT code and BoltzTraP2 26.3.1", "known_error": "In our tests on six undoped semimetals at 300 K, it had the wrong sign in four, and missed the measured coefficients by 9 to 177 μV/K. In later tests with the DFT code on ScAs and WSi₂, whose bands overlap by over 1 eV, it had the right signs, and missed their small coefficients by up to 7 μV/K. Our only test on a doped crystal whose bands overlap by over 0.1 eV in r²SCAN was Cu₃SbSe₄, which is really a semiconductor, and there it missed measured coefficients by up to 340 μV/K. Our checks add no k-points between the lines that a note describes, so a value can occasionally be off by several times what they show, above all where many bands cross near an edge, as in a supercell."}, "notes": ["Each mass is that of one parabolic band with as many electrons and the same conductivity or Seebeck coefficient. Those are of the electrons alone, and count the undoped crystal's own among them.", "The values without an axis are for grains of all orientations side by side.", "While one sign of carrier conducts, the coefficient depends on how the relaxation time changes with energy, and not on its length. The second set of values has scattering in proportion to the density of states, which in doped crystals missed measurements by more, nearly always falling short, and sometimes had the wrong sign. Among undoped semimetals it had the measured sign in CoSi, NbP, NbAs, TaAs and ScAs, but on r²SCAN's bands not in Fe₂VAl.", "Doping only moves the Fermi level in the static crystal's bands, which is crude at 10²¹ per cm³. Phonon drag and polarons are left out, and whether the crystal can be so doped or so heated isn't calculated."], "caution": "Some of these results are doubtful; see the notes after them.", "structure": {"cell": {"a": 4.804, "c": 9.911}, "sites": [["Ba", "2a", 0, 0, 0], ["Zn", "2c", "1/3", "2/3", 0.25], ["Pb", "2d", "1/3", "2/3", 0.75]], "relaxed_in": "r²SCAN", "starting_structure": "a measured one from the Crystallography Open Database"}, "values": {"net_doping_per_cm3": [1e+18, 1e+19, 1e+20, 1e+21], "seebeck_coefficient_microvolt_per_K": {"300 K": [-30, -30, -31, -36], "600 K": [-47, -48, -53, -67], "900 K": [-53, -54, -62, -88]}, "seebeck_coefficient_with_scattering_by_density_of_states_microvolt_per_K": {"300 K": [13, 12, 8, 1], "600 K": [28, 28, 25, 6], "900 K": [28, 28, 28, 11]}, "seebeck_coefficient_by_axis_microvolt_per_K": {"a": {"300 K": [-30, -30, -31, -37], "600 K": [-46, -47, -53, -69], "900 K": [-51, -52, -60, -89]}, "c": {"300 K": [-28, -29, -31, -34], "600 K": [-50, -50, -54, -58], "900 K": [-64, -65, -69, -79]}}, "conductivity_over_relaxation_time_1e18_per_ohm_m_s": {"300 K": [28, 28, 30, 53], "600 K": [29, 29, 31, 53], "900 K": [32, 33, 34, 53]}, "conductivity_over_relaxation_time_by_axis_1e18_per_ohm_m_s": {"a": {"300 K": [34, 35, 37, 65], "600 K": [36, 36, 39, 66], "900 K": [41, 41, 42, 66]}, "c": {"300 K": [14, 14, 16, 28], "600 K": [15, 15, 16, 27], "900 K": [16, 16, 17, 26]}}, "undoped_seebeck_coefficient_microvolt_per_K": {"300 K": -30, "600 K": -47, "900 K": -53}, "undoped_seebeck_coefficient_with_scattering_by_density_of_states_microvolt_per_K": {"300 K": 13, "600 K": 28, "900 K": 28}, "undoped_seebeck_coefficient_by_axis_microvolt_per_K": {"a": {"300 K": -30, "600 K": -46, "900 K": -51}, "c": {"300 K": -28, "600 K": -50, "900 K": -64}}, "undoped_conductivity_over_relaxation_time_1e18_per_ohm_m_s": {"300 K": 28, "600 K": 29, "900 K": 32}, "undoped_conductivity_over_relaxation_time_by_axis_1e18_per_ohm_m_s": {"a": {"300 K": 34, "600 K": 36, "900 K": 41}, "c": {"300 K": 14, "600 K": 15, "900 K": 16}}, "undoped_carriers_of_each_sign_per_cm3": {"300 K": 2.3e+20, "600 K": 2.7e+20, "900 K": 3.4e+20}, "fermi_level_above_the_conduction_band_bottom_eV": {"300 K": [0.09, 0.1, 0.11, 0.24], "600 K": [0.08, 0.08, 0.1, 0.22], "900 K": [0.05, 0.06, 0.07, 0.2]}, "conductivity_mass_in_electron_masses": {"300 K": [0.63, 0.63, 0.65, 0.72], "600 K": [0.67, 0.68, 0.68, 0.75], "900 K": [0.73, 0.73, 0.74, 0.8]}, "seebeck_mass_in_electron_masses": {"300 K": [1.4, 1.4, 1.4, 2.0], "600 K": [1.6, 1.6, 1.7, 2.0], "900 K": [1.8, 1.8, 1.9, 2.0]}, "highest_power_factor_over_relaxation_time_1e10_W_per_m_K2_s": {"300 K": 7.0, "600 K": 24, "900 K": 41}, "doping_at_that_power_factor_per_cm3": {"300 K": 1e+21, "600 K": 1e+21, "900 K": 1e+21}, "seebeck_coefficient_at_that_power_factor_microvolt_per_K": {"300 K": -36, "600 K": -67, "900 K": -88}, "overlap_of_these_bands_eV": 0.38}, "ground_state": {"method": "r²SCAN", "program": "dft", "energy_above_hull_meV_per_atom": 19, "magnetic_order": "none"}, "notes_on_the_results": {"notes": ["The undoped crystal's own electrons and holes change the coefficient by 10 μV/K or more up to 10²¹ per cm³ at 300 K, up to 10²¹ at 600 K and up to 10²¹ at 900 K, and the second set's often at heavier doping and lower temperature too. Those values hang on the overlap, and on giving electrons and holes the same relaxation time. r²SCAN can close a real gap.", "The bands have an overlap of 0.38 eV, against an overlap of 0.36 eV without spin–orbit coupling. A narrow gap or an overlap can change much with the method, and these results with it.", "Within 0.3 eV of their bottom, the conduction bands have minima at M (3 valleys), at a point near k = (0, 0, 0.33) (2 valleys, 0.10 eV higher) and at M (3 valleys, 0.22 eV higher). Here k is in the reciprocal axes of the conventional cell. Valleys with a barrier of under 15 meV between them count as one. Where two bands cross, the interpolation can make the crossing look like a valley.", "The sums count the calculated bands' states within 1.2 eV of the band edges, with BoltzTraP2's limit on the Fermi function's argument (fd._FD_XMAX) set to 60. For the second set, our script finds the mean squared velocity at each energy in bins of 0.005 meV, on up to eight randomly shifted k-meshes.", "BoltzTraP2 interpolated the bands from 1,370 k-points that symmetry leaves distinct, and misses further points near the edges by about 2 meV. The crystal's lattice planes lie up to 9.9 Å apart, so each k-point near a band edge was put on a line of 16 across the zone, at right angles to those planes. As a check, the sums were repeated with lines of half as many, and with a Fourier series that is smoother from one line to the next, and on a coarser mesh of the interpolated bands, each time with other random shifts. That changes the given tables of Seebeck coefficients and conductivities by 2% or less, with a coefficient's size taken as at least 86 μV/K and at most 500.", "If the real crystal has a gap, even HSE06 may leave it too narrow or closed, since the structure was relaxed without one, which can move the bonds that set it.", "The undoped values hang on the overlap, and the coefficient above all on the assumption that electrons and holes have the same relaxation time. At 300, 600 and 900 K the two sets disagree even in its sign, so the bands alone don't settle it.", "The highest power factor is sought among the dopings of 10¹⁷ to 10²¹ per cm³ that give the coefficient the carriers' own sign, and leave the Fermi level within 0.5 eV of the overlap. At 300, 600 and 900 K it is still rising at one of those limits. At 300, 600 and 900 K its coefficient is under 100 μV/K in size, so the carriers' own conduction of heat would leave a poor thermoelectric.", "The remaining notes are on the crystal's structure and ground state.", "Spin–orbit coupling takes the ground state's density of states at the Fermi level from 0.13 to 0.16 per eV per atom."]}, "run_times": {"this_property": ["r²SCAN+SOC single point with band energies, 4 runs (6 atoms, 405 k-points): from 11 s (bands at 30 k-points) to 26 s (bands at 243 k-points) on 16 vCPUs (AMD EPYC), summing to 83 s.", "r²SCAN+SOC single point with band energies, 4 runs (6 atoms, 405 k-points): from 2.4 min (bands at 196 k-points) to 5.4 min (bands at 195 k-points) on 4 vCPUs (Intel Xeon), summing to 14 min.", "BoltzTraP2, band interpolation and Boltzmann transport, 4 runs (6 atoms, 9 bands): from 40 s to 94 s (both of those: 1,370 irreducible k-points) on 4 vCPUs, summing to 4.7 min.", "BoltzTraP2, band interpolation and search for valleys (6 atoms, 9 bands, 594 irreducible k-points): 22 s on 4 vCPUs (Intel Xeon).", "Together these used 99 vCPU-minutes."]}}